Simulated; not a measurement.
{"material": "amorphous Sb₂₆As₂₃Ge₂₁Te₃₀", "family": "selector and phase-change alloys", "design": {"base": "Sb", "second": "Te", "second_percent": 30, "third": "Ge", "third_percent": 21, "fourth": "As", "fourth_percent": 23}, "nominal_atomic_percent": {"As": 23.0, "Ge": 21.0, "Sb": 26.0, "Te": 30.0}, "method": "One cell of this glass, which learned potentials quenched from the melt and DFT then relaxed. One cell's values scatter about the glass's. The melts were cooled under a load, which was chosen to bring six trial glasses near their measured densities. So fast a quench leaves more disorder than a real glass has, and the composition may really crystallise or unmix. VASP then calculated the cells in r²SCAN+rVV10 at one k-point, without spin. A cell counts as relaxed if no force is over 0.15 eV/Å. A learned potential proposes how the ions follow a strain or a field, and directions in which it slides are pinned. That can leave one cell's modulus a fifth too high. The moduli are Voigt's averages, an upper bound. Neighbours are counted within 0.4 Å of the sum of their covalent radii but not across four-membered rings, and their means are over the atoms. The mean bond length averages each kind of bond's median. The formation energy is from the elements' crystals and molecules, whose runs had their own cutoff and k-meshes, with no correction. The electrons' responses are plain r²SCAN's. The spectrum is of independent electrons on a finer mesh, with the empty bands raised by HSE06's shift. Tauc's line is fitted where α is 100,000 to 400,000 per cm. The index is at 1550 nm, from that spectrum alone. The index leaves out the defects' absorption, below the Tauc gap or under 0.25 eV in r²SCAN. A nearly gapless cell's index can be a fifth from the others'.", "check_against_measurements": {"summary": "Against measurements on chalcogenide films and glasses, this method's mean error, and its root-mean-square error in a change, were: density 3% low and 4% (32 cases, and 1 with no value); Young's modulus 14% low and 20% (32 cases); index 7% high and 11% (18 cases); dielectric constant κ 4% high and 24% (8 cases, and 2 with no value); Tauc gap 22% low and 29% (27 cases). Over amorphous materials of all sorts, they were 1% high and 2% for 50 bond lengths, and 1% high and 13% for 53 coordination numbers. Between like materials the Tauc gap did no better than predicting no change. There were too few cases to judge dielectric constant κ. No formation energy or thermal conductivity was compared.", "properties": {"density": {"bar": "met", "least_change_taken_as_resolved": "10%"}, "Young's modulus": {"bar": "missed, with an error in a change of 20%, against a bar of 13% and 44% for predicting no change", "least_change_taken_as_resolved": "22%"}, "refractive index": {"bar": "missed, with an error in a change of 11%, against a bar of 3.5% and 22% for predicting no change", "least_change_taken_as_resolved": "13%"}, "mean bond length": {"bar": "missed, with an error in a change of 2.7% among films, against a bar of 2% and 22% for predicting no change", "least_change_taken_as_resolved": "4%"}, "mean coordination number": {"bar": "missed, with an error in a change of 13% (15% among films), against a bar of 10% and 69% for predicting no change", "least_change_taken_as_resolved": "17%"}}, "failed": {"Tauc gap, between like materials": "an error in a change of 29%, against a bar of 9% and 24% for predicting no change"}}, "atoms_in_the_cell": {"As": 23, "Ge": 21, "Sb": 27, "Te": 30}, "density_g_per_cm3": 5.583, "youngs_modulus_gpa": 28.317, "mean_coordination": 3.03, "mean_bond_length_angstrom": 2.701, "formation_energy_ev_per_atom": 0.077, "bulk_modulus_gpa": 24.121, "shear_modulus_gpa": 10.855, "failures": [], "structure_from_the_learned_potential": {"cubic_cell_side_angstrom": 14.434, "positions_angstrom": {"As": [[8.943, 11.015, 7.375], [0.274, 8.964, 9.323], [4.639, 14.111, 13.594], [8.966, 1.293, 7.386], [13.407, 1.944, 14.275], [12.255, 8.72, 9.215], [13.256, 8.729, 2.579], [1.676, 10.89, 4.112], [7.715, 5.264, 13.843], [7.451, 12.257, 8.855], [10.851, 3.269, 12.532], [1.331, 9.249, 5.915], [9.126, 3.674, 8.136], [5.9, 5.126, 10.311], [12.285, 1.284, 12.129], [10.591, 13.335, 4.628], [10.745, 0.164, 8.665], [0.401, 3.849, 11.922], [13.328, 2.753, 10.361], [6.751, 13.864, 5.095], [3.868, 6.97, 8.011], [11.575, 6.078, 14.324], [8.161, 0.084, 11.947]], "Ge": [[3.586, 9.073, 6.861], [13.94, 7.245, 5.203], [9.54, 2.047, 14.287], [5.464, 6.392, 13.768], [9.244, 13.277, 10.157], [6.889, 4.824, 8.063], [8.046, 5.045, 11.443], [6.394, 8.926, 13.786], [6.986, 14.248, 7.509], [13.302, 6.497, 1.557], [3.736, 1.369, 6.515], [10.753, 12.688, 7.004], [0.218, 3.799, 5.457], [0.523, 10.744, 7.666], [6.808, 12.953, 13.268], [12.281, 10.101, 0.72], [1.855, 6.634, 9.74], [12.754, 11.188, 6.64], [4.237, 8.642, 2.612], [0.584, 1.274, 9.445], [10.031, 14.139, 13.698]], "Sb": [[1.936, 14.171, 1.9], [1.531, 1.344, 13.902], [1.607, 9.103, 1.982], [13.81, 12.186, 0.03], [0.083, 9.935, 11.795], [2.152, 12.796, 8.131], [11.998, 6.051, 9.422], [2.782, 4.359, 2.395], [11.513, 8.502, 13.103], [9.959, 10.707, 2.056], [5.722, 1.956, 12.501], [12.203, 0.097, 1.436], [8.98, 8.887, 0.07], [2.27, 11.374, 0.24], [9.023, 2.689, 10.723], [9.403, 6.438, 1.47], [5.646, 7.786, 9.819], [13.09, 0.166, 4.322], [6.947, 6.781, 5.006], [7.974, 11.517, 4.934], [13.289, 12.536, 11.558], [7.095, 2.883, 0.431], [8.99, 1.039, 4.664], [4.847, 5.034, 6.211], [10.625, 4.913, 6.096], [2.827, 10.761, 11.801], [2.828, 4.059, 10.72]], "Te": [[5.449, 6.358, 2.034], [11.751, 8.731, 6.611], [10.673, 11.356, 11.207], [13.501, 11.612, 4.087], [5.204, 9.712, 4.891], [4.886, 2.512, 4.49], [10.664, 8.258, 3.508], [13.918, 14.069, 7.818], [2.96, 13.544, 5.518], [0.797, 2.317, 2.833], [14.326, 5.785, 7.489], [3.333, 7.942, 11.816], [1.921, 14.418, 11.358], [4.726, 0.192, 1.737], [1.927, 2.908, 7.697], [1.22, 5.996, 0.504], [5.438, 10.53, 1.203], [9.447, 7.142, 10.92], [6.623, 10.736, 11.88], [12.726, 5.062, 3.664], [2.244, 6.052, 4.571], [8.425, 4.361, 4.433], [10.706, 2.514, 2.11], [4.339, 10.782, 8.607], [5.178, 1.201, 8.692], [3.785, 3.947, 13.431], [8.016, 7.222, 7.65], [13.844, 6.283, 11.611], [12.173, 2.491, 6.173], [8.211, 13.174, 1.044]]}}, "structure_relaxed_by_dft": {"cubic_cell_side_angstrom": 14.553, "positions_angstrom": {"As": [[9.117, 11.104, 7.441], [0.199, 8.94, 9.286], [4.688, 14.267, 13.64], [9.064, 1.262, 7.445], [13.441, 2.122, 14.492], [12.277, 8.722, 9.258], [13.6, 8.956, 2.361], [1.715, 11.074, 4.124], [7.845, 5.278, 13.908], [7.67, 12.318, 8.971], [10.819, 3.315, 12.636], [1.555, 9.305, 5.881], [9.245, 3.616, 8.23], [5.93, 5.036, 10.281], [12.348, 1.384, 12.315], [10.736, 13.522, 4.614], [10.905, 0.133, 8.641], [0.437, 3.864, 11.955], [13.374, 2.77, 10.468], [6.762, 13.901, 5.277], [3.921, 7.122, 8.007], [11.737, 6.184, 14.454], [8.433, 0.031, 12.07]], "Ge": [[3.747, 9.366, 7.088], [13.975, 7.54, 5.224], [9.558, 1.995, 14.399], [5.569, 6.442, 13.833], [9.5, 13.35, 10.226], [6.95, 4.67, 8.044], [8.042, 4.983, 11.509], [6.431, 9.037, 13.965], [7.07, 14.33, 7.686], [13.557, 6.671, 1.46], [3.739, 1.319, 6.824], [10.865, 12.806, 6.953], [0.078, 4.033, 5.245], [0.542, 10.722, 7.621], [6.908, 13.129, 13.403], [12.351, 10.169, 0.631], [1.953, 6.676, 9.73], [12.917, 11.334, 6.621], [4.289, 8.605, 2.885], [0.563, 1.25, 9.685], [10.192, 14.135, 13.862]], "Sb": [[1.937, 13.81, 1.776], [1.481, 1.536, 0.025], [1.625, 9.401, 1.93], [13.663, 12.433, 0.023], [0.244, 10.139, 11.682], [2.028, 12.831, 8.388], [12.151, 6.006, 9.484], [2.892, 4.396, 2.353], [11.588, 8.528, 13.151], [10.064, 10.669, 2.136], [5.718, 2.063, 12.634], [12.161, 0.347, 1.57], [9.085, 8.959, 0.036], [1.863, 11.542, 14.523], [9.014, 2.559, 10.862], [9.55, 6.546, 1.546], [5.742, 7.691, 9.839], [13.129, 0.332, 4.402], [6.776, 6.687, 5.028], [7.942, 11.508, 5.074], [13.542, 12.738, 11.61], [7.129, 2.938, 0.413], [8.951, 0.936, 4.746], [4.736, 4.919, 6.31], [10.392, 4.998, 6.134], [3.097, 10.759, 11.567], [2.84, 4.035, 10.632]], "Te": [[5.613, 6.444, 1.976], [11.816, 8.843, 6.647], [10.964, 11.433, 11.223], [13.687, 11.814, 4.07], [5.448, 9.961, 5.096], [5.022, 2.388, 4.83], [10.059, 8.296, 3.804], [13.983, 14.044, 8.146], [2.92, 13.63, 5.807], [0.994, 2.317, 2.91], [14.456, 5.902, 7.36], [3.382, 7.898, 11.828], [2.007, 0.166, 11.578], [4.669, 0.032, 1.666], [1.762, 2.816, 7.834], [1.302, 5.936, 0.425], [5.369, 10.525, 1.332], [9.595, 7.009, 10.92], [6.818, 10.89, 12.054], [12.804, 5.457, 3.688], [2.361, 6.049, 4.528], [8.415, 4.486, 4.215], [10.657, 2.716, 2.141], [4.534, 11.01, 8.955], [5.247, 1.102, 8.975], [3.836, 4.032, 13.389], [8.057, 7.113, 7.586], [14.01, 6.315, 11.715], [12.189, 2.675, 6.04], [8.277, 13.277, 1.08]]}}, "run_times": ["melt and quench on a learned NEP in LAMMPS, and an anneal on PET-MAD-S 1.6, 6 runs (99 to 101 atoms): 951 to 1,041 s each on 4 vCPUs (AMD EPYC).", "r²SCAN+rVV10 relaxation in VASP, 6 runs (99 to 101 atoms): 469 to 1,543 s each on 16 vCPUs (AMD EPYC, Intel Xeon).", "r²SCAN response to a field in VASP, 2 runs (99 to 101 atoms): 1,537 to 1,636 s each on 16 vCPUs (Intel Xeon).", "r²SCAN+rVV10 force constants in VASP, 2 runs (99 to 101 atoms): 562 to 597 s each on 16 vCPUs (Intel Xeon).", "r²SCAN+rVV10 elastic constants in VASP, 6 runs (99 to 101 atoms): 665 to 1,452 s each on 16 vCPUs (AMD EPYC, Intel Xeon).", "HSE06 levels in VASP, 4 runs (99 to 101 atoms): 156 to 313 s each on 16 vCPUs (AMD EPYC, Intel Xeon).", "r²SCAN optical spectrum in VASP, 4 runs (99 to 101 atoms): 529 to 880 s each on 16 vCPUs (AMD EPYC).", "r²SCAN response to a field in VASP, with no result, 2 runs: 56 to 6,098 s each on 16 vCPUs (AMD EPYC)."]}